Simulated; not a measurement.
{"what": "The passage of one Cu atom through monolayer 1H-WSe₂ with no defect.", "series": ["Metals through monolayer 1H-WSe₂ with no defect (the metal changes)", "Cu through monolayer 1H-WSe₂ with no defect, under biaxial tension (the strain changes)", "Cu through openings in monolayer 1H-WSe₂ (the opening changes)", "Cu through sheets with no defect (the sheet changes)"], "method": "Plane-wave PAW DFT in our DFT code, with a smooth cutoff about 450 eV, Gaussian smearing of 0.01 eV, a dipole correction and a search for lower electronic states at each minimum and top. Structures, and every value that names no other method, are from r²SCAN+rVV10 on Γ alone, at its own lattice constant. The values of HSE06+rVV10, rev-vdW-DF2, RPBE are single points at those structures, and not their own minima or saddles. HSE06's rVV10 has our DFT code's own fitted damping. RPBE has no dispersion. Each value under energies includes the change that r²SCAN+rVV10 gave on a Γ-centred 3×3 k-mesh. The periodic cell is neutral, with one guest, and the sheet free-standing, with no substrate, metal film or field. Energies are static, with no zero-point or thermal terms, and with collinear spin and no spin–orbit coupling.", "search": "The learned potential PET-MAD-S 1.6 proposed the structures: it dropped the atom on up to ten spots of each face (or of one, where they're alike) and put it at 16 random places in the sheet, all within 2.5 Å of the cell's middle, and relaxed 5 ways through, of which 2 had their minima relaxed in DFT. The minima and tops given here were then relaxed in r²SCAN+rVV10, with every atom free and the cell fixed, the tops by a climbing elastic band. The atom was also dropped on any of the usual sites that those lacked in r²SCAN+rVV10 itself. The path is the lowest over all those hops, which may be joined through copies by symmetry. Hops that looked far lower than the highest weren't climbed. No path was tried on which the atom stays behind in place of one of the sheet's, so a lower route may exist. The landings and the path were chosen on the coarser k-mesh. In choosing the deepest minimum, one more within 0.15 eV of the lowest was also compared on the finer one.", "lab_check": "The barriers are unchecked, as we found no measured one for a metal's passage through a known opening. Against related measurements, mostly on supported sheets or bulk crystals, r²SCAN+rVV10 missed two of our marks. Taking a top under the free atom's energy plus 0.3 eV as passable, it gave 4 of 5 reported outcomes (3 of them inferred with DFT's help), but not the only one that was blocked, Au at bilayer silica. For K on graphene it gave a binding 46% (0.46 eV) stronger, and a height just over 7% lower, than those on graphite, against marks of 25% and 7%. It met our marks on 6 bond lengths in graphene's holes (1.2% off on average; 4 are EXAFS fits of N-doped carbon powders) and on adatoms' sites and magnetism (5 of 6 right, but not Co's site).", "known_errors": "The search can miss a lower path or minimum. A second one, with other random starts and twice the effort, moved 5 of 58 random cases' barriers by over 0.1 eV: one down by 0.4 eV (53%), and four up by 8 to 14%. Another learned potential led DFT to a barrier over 0.1 eV lower in 2 of 27 (by 4 to 5%), and to such a deeper minimum in 1 of 28 (by 7% of its binding). Cells about twice as large moved 10 barriers by 0.05 eV on average (1.5% of their mean, but 45% of the smallest), and their binding energies by up to 7%, though the cases that depend most on the k-mesh weren't among them. In 4 cases VASP, on the same structures, differed by up to 0.02 eV in the barrier (at most 8%) and up to 0.13 eV in the binding energy (29% of that one).", "definitions": "A minimum counts if the guest has pulled none of the sheet's atoms from its place, or else only where no other was found. A landing is the lowest such one that an atom dropped from that side relaxed into, which can lie within the sheet, or at which the proposed paths stopped at over 2.2 Å from the middle on that side, if the way from there has the same top. A barrier is the path's top over that landing, so it leaves out the energy to get away again afterwards. The binding energy is the free atom's and the empty sheet's, less that of the deepest minimum that counts, which needn't lie on the path. A height is over the sheet's middle plane, as that lies about the atom. The solid metal is fcc Cu.", "empty_sheet": {"cell": "W27Se54", "unstrained_lattice_constant_A": 3.299, "faces_are_alike": true, "widest_straight_channel_radius_to_the_nuclei_A": 1.9, "cell_moment_muB": {"r²SCAN+rVV10": 0.0, "HSE06+rVV10": 0.0, "rev-vdW-DF2": 0.0, "RPBE": 0.0}, "highest_filled_and_lowest_empty_level_from_the_upper_vacuum_eV": {"r²SCAN+rVV10": [-5.34, -3.64], "HSE06+rVV10": [-5.56, -3.5]}}, "free_atom_moment_muB": {"r²SCAN+rVV10": 1.0, "HSE06+rVV10": 1.0, "rev-vdW-DF2": 1.0, "RPBE": 1.0}, "energies": {"barrier_from_above_eV": {"r²SCAN+rVV10": 2.17, "HSE06+rVV10": 2.36, "rev-vdW-DF2": 2.35, "RPBE": 2.67}, "binding_energy_eV": {"r²SCAN+rVV10": 1.32, "HSE06+rVV10": 0.92, "rev-vdW-DF2": 0.99, "RPBE": 0.45}, "top_over_the_free_atom_eV": {"r²SCAN+rVV10": 0.85, "HSE06+rVV10": 1.45, "rev-vdW-DF2": 1.36, "RPBE": 2.22}, "deepest_minimum_over_the_solid_metal_eV": {"r²SCAN+rVV10": 2.81}, "top_over_the_solid_metal_eV": {"r²SCAN+rVV10": 4.99}}, "agreement": {"barrier_from_above": "The 4 functionals span 0.50 eV (23% of r²SCAN+rVV10's value), and agree on the sign.", "binding_energy": "The 4 functionals span 0.87 eV (66% of r²SCAN+rVV10's value), and agree on the sign.", "top_over_the_free_atom": "The 4 functionals span 1.37 eV (161% of r²SCAN+rVV10's value), and agree on the sign."}, "rates": {"about": "log₁₀ of the passages a second of an atom at the upper landing, by Arrhenius's law with an assumed, and not calculated, attempt frequency of 10¹³ per second. It leaves out getting away on the far side, and the atom's leaving by easier ways.", "at_100_C": {"r²SCAN+rVV10": -16.3, "HSE06+rVV10": -18.9, "rev-vdW-DF2": -18.7, "RPBE": -23.1, "spread_in_decades": 6.8}, "at_400_C": {"r²SCAN+rVV10": -3.2, "HSE06+rVV10": -4.7, "rev-vdW-DF2": -4.6, "RPBE": -7.0, "spread_in_decades": 3.7}}, "landing_from_above": {"height_A": 2.97, "nearest_neighbours_A": {"Se": [2.36, 2.36, 2.36], "W": [2.96]}, "guest_hirshfeld_moment_muB": 0.41, "guest_bader_charge_e": 0.22, "largest_move_of_a_sheet_atom_A": 0.1, "cell_moment_muB": {"r²SCAN+rVV10": 1.0, "HSE06+rVV10": 1.0, "rev-vdW-DF2": 1.0, "RPBE": 1.0}, "highest_filled_and_lowest_empty_level_from_the_upper_vacuum_eV": {"r²SCAN+rVV10": [-4.13, -3.69], "HSE06+rVV10": [-4.06, -3.51]}}, "top_of_the_path": {"height_A": -0.0, "nearest_neighbours_A": {"W": [2.28, 2.3, 2.3], "Se": [2.5, 2.5, 2.5, 2.5, 2.63, 2.63]}, "guest_hirshfeld_moment_muB": 0.12, "guest_bader_charge_e": 0.09, "largest_move_of_a_sheet_atom_A": 0.45, "cell_moment_muB": {"r²SCAN+rVV10": 1.0, "HSE06+rVV10": 1.0, "rev-vdW-DF2": 1.0, "RPBE": 1.0}, "highest_filled_and_lowest_empty_level_from_the_upper_vacuum_eV": {"r²SCAN+rVV10": [-4.6, -4.17], "HSE06+rVV10": [-4.93, -4.06]}, "energy_of_bending_the_sheet_alone_eV": 2.97}, "path": {"about": "From above to below, in r²SCAN+rVV10, without the finer mesh. Energies count from the landing from above, and the images' include the smearing's entropy.", "steps": [{"minimum_eV": 0.0, "height_A": 2.97, "nearest_neighbours_A": {"Se": [2.36, 2.36, 2.36], "W": [2.96]}}, {"hop": "not climbed, as it looked far lower than the highest"}, {"minimum_eV": 0.15, "height_A": 3.24, "nearest_neighbours_A": {"Se": [2.47, 2.47, 2.47]}}, {"hop": "climbed", "top_eV": 2.16, "images_height_A": [3.24, 2.01, 1.03, -0.0, -0.9, -1.69, -2.93, -3.39, -2.97], "images_eV": [0.15, 0.95, 0.99, 2.16, 1.1, 0.92, 0.27, 0.24, 0.0], "images_cell_moment_muB": [1.0, 1.0, 1.0, 1.0, 1.0, 1.0, 1.0, 1.0, 1.0]}, {"minimum_eV": 0.0, "height_A": -2.97, "nearest_neighbours_A": {"Se": [2.36, 2.36, 2.36], "W": [2.96]}}], "higher_paths_tops_eV": [2.51]}, "structures": {"about": "Cartesian positions in Å, from r²SCAN+rVV10, of the guest and of 24 of the sheet's atoms about its way.", "cell": [[14.846, 8.572, 0.0], [-14.846, 8.572, 0.0], [0.0, 0.0, 17.0]], "empty": ["W 3.30 1.90 0.00", "Se -3.30 3.81 1.67", "Se -3.30 3.81 -1.67", "W 0.00 1.90 0.00", "Se 1.65 0.95 1.67", "Se 1.65 0.95 -1.67", "W -1.65 4.76 0.00", "Se 0.00 3.81 1.67", "Se 0.00 3.81 -1.67", "W 1.65 4.76 0.00", "Se 3.30 3.81 1.67", "Se 3.30 3.81 -1.67", "W 0.00 -3.81 0.00", "W -1.65 -0.95 0.00", "Se 0.00 -1.90 1.67", "Se 0.00 -1.90 -1.67", "W 1.65 -0.95 0.00", "Se 3.30 -1.90 1.67", "Se 3.30 -1.90 -1.67", "Se -3.30 -1.90 1.67", "Se -3.30 -1.90 -1.67", "W -3.30 1.90 0.00", "Se -1.65 0.95 1.67", "Se -1.65 0.95 -1.67"], "landing_from_above": ["Cu 0.00 1.91 3.02", "W 3.31 1.92 0.01", "Se -3.32 3.82 1.68", "Se -3.30 3.81 -1.66", "W 0.00 1.91 0.06", "Se 1.71 0.92 1.72", "Se 1.63 0.96 -1.63", "W -1.66 4.76 0.01", "Se 0.00 3.88 1.72", "Se 0.00 3.79 -1.63", "W 1.66 4.76 0.01", "Se 3.32 3.82 1.68", "Se 3.30 3.81 -1.66", "W 0.00 -3.82 0.00", "W -1.64 -0.97 0.01", "Se 0.00 -1.93 1.68", "Se 0.00 -1.90 -1.66", "W 1.64 -0.97 0.01", "Se 3.31 -1.92 1.66", "Se 3.29 -1.90 -1.67", "Se -3.31 -1.92 1.66", "Se -3.29 -1.90 -1.66", "W -3.31 1.92 0.01", "Se -1.71 0.92 1.73", "Se -1.63 0.96 -1.63"], "top_of_the_path": ["Cu 0.00 0.07 0.00", "W 3.34 1.94 0.00", "Se -3.29 3.84 1.66", "Se -3.29 3.84 -1.66", "W 0.00 2.36 0.00", "Se 1.68 0.96 1.62", "Se 1.68 0.96 -1.62", "W -1.62 4.83 0.00", "Se 0.00 4.01 1.79", "Se 0.00 4.01 -1.79", "W 1.62 4.83 0.00", "Se 3.29 3.84 1.66", "Se 3.29 3.84 -1.66", "W 0.00 -3.86 0.00", "W -1.93 -1.18 0.00", "Se 0.00 -1.98 1.64", "Se 0.00 -1.98 -1.64", "W 1.93 -1.18 0.00", "Se 3.44 -1.99 1.76", "Se 3.44 -1.99 -1.76", "Se -3.44 -1.99 1.76", "Se -3.44 -1.99 -1.76", "W -3.34 1.94 0.00", "Se -1.68 0.96 1.62", "Se -1.68 0.96 -1.62"]}, "run_times": ["relaxation with r²SCAN+rVV10 in our DFT code (3 atoms): 8 s on 8 vCPUs (AMD EPYC).", "starting structures, relaxed by the learned potential PET-MAD-S 1.6 (81 atoms): 38 s on 4 vCPUs (AMD EPYC).", "r²SCAN+rVV10 relaxations in our DFT code, with searches for lower electronic states, 6 runs (81 to 82 atoms): 138 to 258 s each on 16 vCPUs (AMD EPYC).", "a search for resting places and paths, by the learned potential PET-MAD-S 1.6 (82 atoms): 570 s on 8 vCPUs (Intel Xeon).", "r²SCAN+rVV10 climbing elastic band in our DFT code, with a search for lower electronic states at its top, 2 runs (82 atoms): 1,225 to 1,336 s each on 16 vCPUs (AMD EPYC).", "single points in our DFT code, with searches for lower electronic states, by r²SCAN+rVV10, rev-vdW-DF2, RPBE, 5 runs (1 to 82 atoms): 31 to 1,781 s each on 16 vCPUs (AMD EPYC, Intel Xeon).", "HSE06+rVV10 single point in our DFT code, started from r²SCAN+rVV10's, with searches for lower electronic states, 3 runs (1 to 82 atoms): 22 to 86 s each on one H200.", "single points in our DFT code, with searches for lower electronic states, by r²SCAN+rVV10 (81 atoms): 262 s on 16 vCPUs (AMD EPYC).", "HSE06+rVV10 single point in our DFT code, started from r²SCAN+rVV10's, with searches for lower electronic states (81 atoms): 42 s on one H100.", "r²SCAN+rVV10 relaxation of the solid metal in our DFT code (1 atoms): 8 s on 8 vCPUs (AMD EPYC)."]}